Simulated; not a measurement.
{"layers_of": "SiF", "formula": "SiF", "series": "Only the coverage changes.", "face": "C54-TiSi₂(111)", "about": "Part of a network of reactions for the thermal atomic layer deposition of TiSi2 on itself. The slab was cut from the crystal at rev-vdW-DF2's lattice (a = 4.805, b = 8.267, c = 8.541 Å), and is 6.9 Å thick, with its lowest 42% of atoms held and Si outermost. In rev-vdW-DF2 it had the lowest surface energy of 26 endings of 9 low-index faces that aren't polar, each in its smallest cell, at chemical potentials midway between those of the film's equilibria with its two neighbouring solids. In rev-vdW-DF2's tests of this slab with Cl, CO and an adatom, a finer k-mesh than the energies' moved an energy of adsorption by up to 0.01 eV (1.1%), a wider cell (where the site was the same) by 0.006 eV (0.5%), and more held layers by 0.04 eV (3.5%), where the percentages are of those energies' mean size. The film is taken to be this form of the crystal, though it may grow in another, or be amorphous.", "method": "Plane-wave PAW DFT in our DFT code. rev-vdW-DF2 made the structures and vibrations, from starts that learned potentials proposed, and r²SCAN+rVV10, optB88-vdW and RPBE are single points on those structures. optB88-vdW is close kin to rev-vdW-DF2, so their agreement shows little. RPBE has no dispersion, so it binds large fragments too weakly, to the slab and to each other. A star marks what is adsorbed. Energies are electronic, with no zero-point energy unless they say so. PET-MAD ran with D3 dispersion. The slab is Ti24Si48, with its lowest 30 atoms held, in a cell of 1.36 nm² by 25 Å, with a dipole correction. Its k-mesh is 2×2 shifted for structures and 3×3 for energies, which are extrapolated from a Gaussian smearing of 0.2 eV. Each energy had a search for lower electronic states. rev-vdW-DF2's also tested for a magnet, and the other methods have spin only where it found one. Each layer is the lowest that was found with every copy whole and touching the slab, and with no atom of the slab over about 1.8 Å from its site. It has to repeat with the cell, so an order that doesn't fit is missed. Copies may not come within bonding distance, of about 1.25 single bonds, except by metal, Si or B atoms, or as bare P. Nothing here tests a layer against breaking up, or against a compound of the film.", "known_errors": ["Against 9 binding energies of H, O and small molecules on Ru, Rh and Ir, derived from measurements, the mean absolute error was 0.33 eV (29% of the mean size) in rev-vdW-DF2, 0.49 (43%) in r²SCAN+rVV10, 0.33 (29%) in optB88-vdW and 0.29 (25%) in RPBE. In rev-vdW-DF2, all of them were too strong. RPBE's error is mostly that of NH₃ and two alkanes, which it binds too weakly or not at all. In rev-vdW-DF2, 7 differences between them of over 0.2 eV (0.61 on average) were 25% off, and 100% had the right sign. So rev-vdW-DF2 missed our pass mark (0.2 eV and 25%, with differences under 50% off and 85% right in sign). Trends between faces are barely tested. No measured case had a halogen, a precursor or a large ligand, or was on Mo or a compound.", "Against the 7 densest layers seen in vacuum on Ru and Rh, the mean absolute error was 0.10 of a layer (17% of the mean size) in rev-vdW-DF2, 0.14 (23%) in r²SCAN+rVV10, 0.10 (17%) in optB88-vdW and 0.08 (14%) in RPBE. Ours end where one more molecule binds by under 30 kT, partly at assumed temperatures, and Cl's and Br's were 56% and 31% too dense in rev-vdW-DF2, though slow sticking may limit the measured ones. Against 2 measured falls of binding with coverage on Ru, the mean absolute error was 0.18 eV (41% of the mean size) in rev-vdW-DF2, 0.15 (34%) in r²SCAN+rVV10, 0.18 (40%) in optB88-vdW and 0.07 (16%) in RPBE. So rev-vdW-DF2 met our pass mark (20% in the layers, and 0.2 eV and 50% in the falls). No measured case was of a large ligand, or on Mo or a compound.", "For 42 random fragments and faces, a search twice as long from another seed differed by 0.010 eV a copy on average over 216 counts (4% of their mean change with coverage), and 0.24 at worst, where no atom of the slab had moved by over 0.8 Å. Where one had, it was 0.037 eV a copy on average over 69 counts (11% of their mean change with coverage), and 0.23 at worst.", "In 54 random cases with no spin in the narrower cells, VASP's r²SCAN+rVV10 gave the changes in a copy's mean energy with coverage within 0.011 eV of this program's on average (2.4% of their mean size), and 0.05 eV at worst."], "search": "At each count the learned potential PET-MAD began 80 to 112 relaxations, of ordered and random arrangements and of changes to the lowest. Another learned potential also ranked the lowest, with short anneals. DFT relaxed up to 5 of each count, and a lower one may exist.", "reaction": "HF(g) + SiH4(g) → SiF* + 2.5 H2(g)", "how_to_read": "A further copy's energy is the mean for those added since the row before. Structures have z from the clean slab's highest atom. Only the last listed copy vibrates, with everything else still, and it needn't be a typical one.", "clean_face_in_rev-vdW-DF2": {"sides_Å": [[11.89, 0.0], [-3.26, 11.46]], "repeats_of_its_smallest_cell": 6, "work_function_eV": 4.68, "highest_atoms_Å": "Si 5.89 2.70 -2.36; Si -0.05 2.70 -2.36; Si 8.77 6.52 -2.36; Si 2.82 6.52 -2.36; Si 5.70 10.34 -2.36; Si -0.24 10.34 -2.36; Ti 1.99 1.18 -1.77; Ti 7.94 1.18 -1.77; Ti 4.87 5.00 -1.77; Ti -1.08 5.00 -1.77; Ti 1.80 8.82 -1.77; Ti 7.74 8.82 -1.77; Ti 4.92 0.45 -1.00; Ti 10.87 0.45 -1.00; Ti 7.80 4.27 -1.00; Ti 1.86 4.27 -1.00; Ti 4.73 8.09 -1.00; Ti -1.21 8.09 -1.00; Si 3.81 2.75 -0.64; Si 9.75 2.75 -0.64; Si 6.68 6.57 -0.64; Si 0.74 6.57 -0.64; Si 3.61 10.39 -0.64; Si -2.33 10.39 -0.64; Si 6.14 2.61 0.00; Si 0.20 2.61 0.00; Si 9.02 6.43 0.00; Si 3.07 6.43 0.00; Si 5.95 10.25 0.00; Si 0.01 10.25 0.00"}, "layers": [{"copies": 1, "per_nm²": 0.7, "each_further_copy_eV": {"rev-vdW-DF2": -1.2, "r²SCAN+rVV10": -1.14, "optB88-vdW": -1.09, "RPBE": -0.7, "range": "0.50 eV, 48% of their mean size (0.11 eV without RPBE)", "signs": "agree"}, "in_rev-vdW-DF2": {"copies_by_their_bonds": {"Si to 3 Si and 2 Ti": 1}, "bonds_to_the_slab_Å": {"Si–Si": "2.36 to 2.72", "Si–Ti": "2.56 to 2.60"}, "mean_bader_charge_e": -0.34, "work_function_eV": 4.83, "largest_move_of_a_slab_atom_Å": 0.69, "the_last_copy's_wavenumbers_cm-1": "109 129 206 211 289 816", "structure_Å": "F 2.32 8.51 2.00; Si 2.60 8.07 0.46"}}, {"copies": 4, "per_nm²": 2.9, "mean_of_all_copies_eV": {"rev-vdW-DF2": -1.43, "r²SCAN+rVV10": -1.4, "optB88-vdW": -1.36, "RPBE": -0.99}, "in_rev-vdW-DF2": {"copies_by_their_bonds": {"Si to 3 Si and 1 Ti": 1, "Si to 2 Si and 2 Ti": 1, "Si to 3 Si and 2 Ti": 1, "Si to 2 Si and 1 Ti": 1}, "bonds_to_the_slab_Å": {"Si–Si": "2.35 to 2.90", "Si–Ti": "2.65 to 2.79"}, "to_the_nearest_other_copy_Å": "2.34 to 4.40", "contacts_of_bonding_length_between_copies": {"Si–Si": 1}, "mean_bader_charge_e": -0.2, "work_function_eV": 5.39, "largest_move_of_a_slab_atom_Å": 1.34, "the_last_copy_is_bonded": "Si to 2 Si and 1 Ti", "the_last_copy's_wavenumbers_cm-1": "92 109 219 287 307 823", "structure_Å": "F 3.52 8.52 2.60; Si 3.01 8.44 1.07; F 2.56 0.38 2.03; Si 2.83 -0.18 0.53; F 6.48 5.04 2.12; Si 5.70 4.39 0.85; F 2.89 3.65 2.77; Si 3.44 4.06 1.30"}}, {"copies": 6, "per_nm²": 4.4, "mean_of_all_copies_eV": {"rev-vdW-DF2": -1.42, "r²SCAN+rVV10": -1.4, "optB88-vdW": -1.35, "RPBE": -0.95}, "in_rev-vdW-DF2": {"copies_by_their_bonds": {"Si to 3 Si and 2 Ti": 2, "Si to 2 Si and 1 Ti": 2, "Si to 2 Si and 2 Ti": 1, "Si to 1 Si and 2 Ti": 1}, "bonds_to_the_slab_Å": {"Si–Si": "2.37 to 2.85", "Si–Ti": "2.58 to 3.16"}, "to_the_nearest_other_copy_Å": "2.34 to 4.28", "contacts_of_bonding_length_between_copies": {"Si–Si": 2}, "mean_bader_charge_e": -0.22, "work_function_eV": 5.67, "largest_move_of_a_slab_atom_Å": 1.18, "the_last_copy_is_bonded": "Si to 2 Si and 1 Ti", "the_last_copy's_wavenumbers_cm-1": "112 118 208 290 323 818", "structure_Å": "F 8.25 8.51 1.96; Si 8.57 8.07 0.45; F 3.36 8.84 2.22; Si 2.77 8.44 0.76; F 6.44 5.09 2.04; Si 5.63 4.37 0.82; F 2.76 3.58 2.79; Si 3.39 3.98 1.35; F 3.80 0.75 2.33; Si 3.19 0.17 0.92; F 12.19 -0.06 2.61; Si 12.71 0.26 1.12"}}, {"copies": 8, "per_nm²": 5.9, "mean_of_all_copies_eV": {"rev-vdW-DF2": -1.5, "r²SCAN+rVV10": -1.5, "optB88-vdW": -1.43, "RPBE": -1.02}, "in_rev-vdW-DF2": {"copies_by_their_bonds": {"Si to 2 Si and 1 Ti": 4, "Si to 2 Si and 2 Ti": 2, "Si to 4 Si and 2 Ti": 1, "Si to 3 Si and 2 Ti": 1}, "bonds_to_the_slab_Å": {"Si–Si": "2.34 to 2.92", "Si–Ti": "2.59 to 3.12"}, "to_the_nearest_other_copy_Å": "2.36 to 2.37", "contacts_of_bonding_length_between_copies": {"Si–Si": 4}, "mean_bader_charge_e": -0.18, "work_function_eV": 5.85, "largest_move_of_a_slab_atom_Å": 0.77, "the_last_copy_is_bonded": "Si to 2 Si and 1 Ti", "the_last_copy's_wavenumbers_cm-1": "104 111 225 264 303 843", "structure_Å": "F 3.80 0.91 2.35; Si 3.18 0.47 0.91; F 6.09 7.70 2.63; Si 6.57 8.05 1.13; F 3.28 8.94 1.98; Si 2.59 8.17 0.72; F -0.10 6.90 2.67; Si 0.37 7.60 1.30; F -2.93 11.55 2.61; Si -2.43 11.83 1.10; F 9.48 8.59 2.40; Si 8.91 8.20 0.93; F 6.41 4.92 2.02; Si 5.56 4.29 0.78; F 2.65 3.63 2.78; Si 3.29 3.92 1.33"}}, {"copies": 10, "per_nm²": 7.3, "each_further_copy_eV": {"rev-vdW-DF2": -1.43, "r²SCAN+rVV10": -1.47, "optB88-vdW": -1.26, "RPBE": -0.86, "range": "0.61 eV, 49% of their mean size (0.21 eV without RPBE)", "signs": "agree"}, "mean_of_all_copies_eV": {"rev-vdW-DF2": -1.48, "r²SCAN+rVV10": -1.5, "optB88-vdW": -1.39, "RPBE": -0.98}, "in_rev-vdW-DF2": {"copies_by_their_bonds": {"Si to 4 Si and 2 Ti": 5, "Si to 2 Si and 1 Ti": 4, "Si to 3 Si and 2 Ti": 1}, "bonds_to_the_slab_Å": {"Si–Si": "2.31 to 2.91", "Si–Ti": "2.54 to 2.81"}, "to_the_nearest_other_copy_Å": "2.36 to 3.42", "contacts_of_bonding_length_between_copies": {"Si–Si": 4}, "mean_bader_charge_e": -0.19, "work_function_eV": 5.95, "largest_move_of_a_slab_atom_Å": 0.75, "the_last_copy_is_bonded": "Si to 2 Si and 1 Ti", "the_last_copy's_wavenumbers_cm-1": "104 124 220 281 306 840", "structure_Å": "F 3.52 1.12 2.02; Si 2.77 0.45 0.72; F -0.43 4.65 2.00; Si -0.27 4.27 0.43; F 5.73 7.43 2.80; Si 6.32 7.75 1.34; F 3.29 8.98 1.98; Si 2.59 8.20 0.72; F -0.14 7.33 2.81; Si 0.36 7.70 1.33; F -3.37 11.35 2.80; Si -2.77 11.58 1.32; F 8.61 0.93 2.02; Si 8.80 0.54 0.46; F 9.28 8.78 2.05; Si 8.57 8.09 0.74; F 6.46 4.84 2.05; Si 5.67 4.22 0.76; F 2.75 3.73 2.77; Si 3.40 3.94 1.31"}}, {"copies": 12, "per_nm²": 8.8, "each_further_copy_eV": {"rev-vdW-DF2": -1.68, "r²SCAN+rVV10": -1.78, "optB88-vdW": -1.6, "RPBE": -1.07, "range": "0.71 eV, 46% of their mean size (0.18 eV without RPBE)", "signs": "agree"}, "mean_of_all_copies_eV": {"rev-vdW-DF2": -1.52, "r²SCAN+rVV10": -1.54, "optB88-vdW": -1.43, "RPBE": -1.0}, "in_rev-vdW-DF2": {"copies_by_their_bonds": {"Si to 4 Si and 2 Ti": 6, "Si to 2 Si and 1 Ti": 6}, "bonds_to_the_slab_Å": {"Si–Si": "2.33 to 2.90", "Si–Ti": "2.71 to 2.76"}, "to_the_nearest_other_copy_Å": "2.36", "contacts_of_bonding_length_between_copies": {"Si–Si": 6}, "mean_bader_charge_e": -0.15, "work_function_eV": 6.06, "largest_move_of_a_slab_atom_Å": 0.72, "the_last_copy_is_bonded": "Si to 2 Si and 1 Ti", "the_last_copy's_wavenumbers_cm-1": "110 143 220 273 304 854", "structure_Å": "F 9.23 8.83 2.00; Si 8.51 8.13 0.69; F 0.41 5.01 1.99; Si -0.30 4.31 0.69; F 3.48 1.19 2.00; Si 2.76 0.49 0.69; F 3.29 8.83 1.99; Si 2.57 8.13 0.69; F 6.36 5.01 1.99; Si 5.64 4.31 0.69; F 9.43 1.19 1.99; Si 8.71 0.49 0.69; F 8.80 3.70 2.81; Si 9.34 3.92 1.32; F -0.02 -0.12 2.81; Si 0.52 0.10 1.32; F -0.21 7.52 2.81; Si 0.33 7.74 1.32; F 2.85 3.70 2.81; Si 3.40 3.92 1.32; F 5.92 -0.12 2.81; Si 6.46 0.10 1.32; F 5.73 7.52 2.81; Si 6.27 7.74 1.32"}}, {"copies": 14, "per_nm²": 10.3, "mean_of_all_copies_eV": {"rev-vdW-DF2": -1.35, "r²SCAN+rVV10": -1.37, "optB88-vdW": -1.27, "RPBE": -0.84}, "in_rev-vdW-DF2": {"copies_by_their_bonds": {"Si to 2 Si and 1 Ti": 4, "Si to 2 Si and 2 Ti": 4, "Si to 1 Si and 1 Ti": 2, "Si to 4 Si and 2 Ti": 2, "Si to 3 Si and 1 Ti": 2}, "bonds_to_the_slab_Å": {"Si–Si": "2.32 to 2.90", "Si–Ti": "2.65 to 3.15"}, "to_the_nearest_other_copy_Å": "2.36 to 2.57", "contacts_of_bonding_length_between_copies": {"Si–Si": 12}, "mean_bader_charge_e": -0.1, "work_function_eV": 6.54, "largest_move_of_a_slab_atom_Å": 1.1, "the_last_copy_is_bonded": "Si to 3 Si and 1 Ti", "the_last_copy's_wavenumbers_cm-1": "118 146 187 195 281 839", "structure_Å": "F 3.04 3.90 2.88; Si 3.62 3.95 1.38; F 8.99 3.90 2.87; Si 9.57 3.95 1.38; F 0.43 3.39 3.10; Si 0.05 3.62 1.56; F 6.37 3.39 3.10; Si 5.99 3.63 1.56; F 3.25 1.17 2.05; Si 2.84 0.51 0.60; F 9.19 1.17 2.05; Si 8.79 0.51 0.60; F -0.93 9.46 2.94; Si -1.27 9.67 1.38; F 5.02 9.47 2.94; Si 4.67 9.68 1.38; F 8.32 7.57 2.31; Si 8.69 8.24 0.88; F 2.37 7.57 2.31; Si 2.75 8.24 0.88; F 5.70 6.58 2.49; Si 5.73 5.91 1.01; F -0.24 6.58 2.48; Si -0.22 5.91 1.01; F 8.26 11.46 2.91; Si 8.71 11.22 1.38; F 2.32 11.46 2.91; Si 2.77 11.22 1.38"}}, {"copies": 16, "per_nm²": 11.7, "mean_of_all_copies_eV": {"rev-vdW-DF2": -1.26, "r²SCAN+rVV10": -1.29, "optB88-vdW": -1.21, "RPBE": -0.74}, "in_rev-vdW-DF2": {"copies_by_their_bonds": {"Si to 2 Si and 1 Ti": 10, "Si to 1 Si": 4, "Si to 4 Si and 2 Ti": 2}, "bonds_to_the_slab_Å": {"Si–Si": "2.34 to 2.89", "Si–Ti": "2.67 to 2.81"}, "to_the_nearest_other_copy_Å": "2.32 to 2.56", "contacts_of_bonding_length_between_copies": {"Si–Si": 18}, "mean_bader_charge_e": -0.09, "work_function_eV": 6.58, "largest_move_of_a_slab_atom_Å": 1.16, "the_last_copy_is_bonded": "Si to 2 Si and 1 Ti", "the_last_copy's_wavenumbers_cm-1": "119 160 180 232 292 833", "structure_Å": "F 7.97 9.51 3.67; Si 8.32 9.01 2.19; F -0.73 9.70 2.91; Si -1.31 9.61 1.38; F 9.32 1.11 1.99; Si 8.77 0.45 0.61; F 0.54 3.85 2.58; Si 0.17 4.43 1.10; F 3.35 3.72 2.53; Si 3.72 4.06 1.01; F 9.29 3.72 2.53; Si 9.67 4.06 1.01; F 5.22 9.70 2.91; Si 4.63 9.61 1.38; F 8.96 6.16 3.80; Si 9.40 6.92 2.46; F 0.72 7.36 2.74; Si -0.34 6.76 1.60; F 6.66 7.36 2.74; Si 5.61 6.76 1.60; F 2.03 9.51 3.67; Si 2.38 9.01 2.19; F 5.99 0.54 2.84; Si 6.34 0.09 1.33; F 6.48 3.85 2.58; Si 6.11 4.43 1.10; F 3.02 6.16 3.80; Si 3.46 6.92 2.46; F 3.38 1.11 1.99; Si 2.83 0.45 0.61; F 0.04 0.54 2.83; Si 0.39 0.09 1.33"}}, {"copies": 17, "per_nm²": 12.5, "mean_of_all_copies_eV": {"rev-vdW-DF2": -1.14, "r²SCAN+rVV10": -1.15, "optB88-vdW": -1.08, "RPBE": -0.59}, "in_rev-vdW-DF2": {"copies_by_their_bonds": {"Si to 2 Si and 1 Ti": 6, "Si to 1 Si": 3, "Si to 3 Si and 2 Ti": 2, "Si to 1 Si and 1 Ti": 2, "no bond to the slab": 1, "Si to 1 Ti": 1, "Si to 2 Si and 3 Ti": 1, "Si to 4 Si and 2 Ti": 1}, "bonds_to_the_slab_Å": {"Si–Si": "2.33 to 2.90", "Si–Ti": "2.49 to 2.96"}, "to_the_nearest_other_copy_Å": "1.76 to 2.76", "contacts_of_bonding_length_between_copies": {"Si–Si": 17, "F–Si": 1}, "mean_bader_charge_e": -0.12, "work_function_eV": 6.39, "largest_move_of_a_slab_atom_Å": 1.72, "the_last_copy_is_bonded": "Si to 1 Si and 1 Ti", "the_last_copy's_wavenumbers_cm-1": "132 175 212 260 352 776", "structure_Å": "F -1.89 9.38 3.79; Si -3.12 8.93 2.84; F 4.94 7.90 3.05; Si 5.69 7.43 1.69; F 7.95 5.94 3.81; Si 7.89 6.82 2.47; F 2.88 8.93 1.84; Si 2.75 8.13 0.42; F 1.95 1.28 4.03; Si 1.96 0.89 2.46; F 8.75 3.43 2.60; Si 9.36 3.86 1.17; F 5.52 2.00 2.90; Si 4.97 1.94 1.37; F 1.64 10.98 3.30; Si 0.70 11.12 2.02; F 0.32 3.99 2.64; Si -0.19 4.34 1.12; F -0.89 7.12 2.69; Si -0.65 6.75 1.12; F 0.32 9.40 2.03; Si 0.42 9.45 0.09; F 1.86 6.19 2.78; Si 1.92 5.94 1.19; F 6.39 4.57 2.19; Si 5.89 4.21 0.67; F 3.08 3.86 2.82; Si 2.79 3.01 1.46; F 8.32 0.80 1.89; Si 8.78 0.36 0.37; F 5.98 10.59 3.98; Si 6.97 10.32 2.75; F 10.84 1.87 2.74; Si 11.50 0.67 1.86"}}, {"copies": 18, "per_nm²": 13.2, "mean_of_all_copies_eV": {"rev-vdW-DF2": -1.08, "r²SCAN+rVV10": -1.09, "optB88-vdW": -1.02, "RPBE": -0.52}, "in_rev-vdW-DF2": {"copies_by_their_bonds": {"Si to 2 Si and 1 Ti": 6, "Si to 1 Si": 5, "Si to 4 Si and 2 Ti": 2, "Si to 1 Si and 1 Ti": 2, "Si to 2 Si and 3 Ti": 1, "Si to 2 Si": 1, "Si to 3 Si and 2 Ti": 1}, "bonds_to_the_slab_Å": {"Si–Si": "2.36 to 2.91", "Si–Ti": "2.46 to 2.88"}, "to_the_nearest_other_copy_Å": "1.78 to 2.55", "contacts_of_bonding_length_between_copies": {"Si–Si": 19, "F–Si": 1}, "mean_bader_charge_e": -0.12, "work_function_eV": 6.3, "largest_move_of_a_slab_atom_Å": 1.67, "the_last_copy_is_bonded": "Si to 1 Si", "the_last_copy's_wavenumbers_cm-1": "128 156 235 327 369 911", "structure_Å": "F 0.64 9.46 1.91; Si 0.56 9.53 0.27; F 5.24 1.97 2.79; Si 4.76 1.92 1.23; F 3.11 0.20 3.27; Si 2.15 0.54 2.04; F 3.09 11.01 2.84; Si 3.28 11.42 1.31; F 3.02 8.56 1.96; Si 2.74 7.97 0.47; F -1.81 9.44 3.85; Si -3.02 9.01 2.88; F 2.53 3.44 2.94; Si 2.59 2.86 1.42; F -0.86 7.26 2.74; Si -0.58 7.03 1.16; F 11.37 1.83 3.45; Si 11.74 0.79 2.28; F 1.98 6.02 2.80; Si 1.54 5.94 1.23; F 9.26 1.31 1.84; Si 8.77 0.41 0.51; F 6.11 4.61 2.17; Si 5.76 4.02 0.39; F 5.36 8.64 3.12; Si 5.84 7.68 1.84; F 6.18 10.92 3.98; Si 7.08 10.42 2.76; F -0.01 4.16 2.70; Si -0.30 4.29 1.09; F 8.73 3.64 2.65; Si 9.27 3.88 1.15; F 7.94 5.97 3.74; Si 8.04 6.92 2.44; F 4.40 5.24 3.97; Si 4.75 5.72 2.51"}}], "denser_layers": "With 19 copies PET-MAD's relaxations left no such layer: a copy broke up (32 starts). DFT didn't try that count. So the last row is where the search ended, and a real layer may saturate before or after it.", "unevenness": "In rev-vdW-DF2 these counts lie above patches of a thinner and a denser layer: 4 (0.35 eV a cell), 6 (0.58 eV a cell), 10 (0.32 eV a cell), 14 (0.34 eV a cell), 17 (0.51 eV a cell). Either the copies gather into islands, or the denser layer rebuilds the face, or the cell or the search missed a lower arrangement.", "lower_structures": ["In rev-vdW-DF2, with 6 in the cell, a start in which one of the slab's atoms left its site ended 0.62 eV a cell lower, so that layer is at best metastable.", "In rev-vdW-DF2, with 8 in the cell, a start in which one of the slab's atoms left its site ended 0.25 eV a cell lower, so that layer is at best metastable.", "In rev-vdW-DF2, with 17 in the cell, a start in which a copy broke up ended 0.78 eV a cell lower, so that layer is at best metastable.", "In rev-vdW-DF2, with 18 in the cell, a start in which a copy broke up ended 0.21 eV a cell lower, so that layer is at best metastable."], "whether_the_methods_agree_on_further_copies": {"margin_eV": 0.05, "on_each_member's_sign": {"agree": 3, "disagree": 0}, "on_each_pair's_order": {"agree": 3, "disagree": 0}}, "doubts": ["Some of these results are doubtful; see the notes after them."], "notes_on_the_results": {"doubts": ["With 4, 6, 14, 16, 17, 18 in the cell, atoms of the slab move by up to 1.7 Å, which the listed structures don't show. So those energies include a lifting of atoms or a rebuilding of the face, which wasn't searched for itself. They can lie several eV a cell above the lowest, so no further copy's energy is listed between such a row and the next."]}, "run_times": ["a search for a fragment's layers with the learned potential PET-MAD (120 atoms): 4,078 s on 16 vCPUs (AMD EPYC).", "anneals by molecular dynamics, and relaxations with a learned potential, and not DFT, 10 runs (74 to 108 atoms): 81 to 144 s each on one shared H100.", "relaxations with a learned potential, and not DFT, 10 runs (74 to 108 atoms): 1 to 3 s each on one shared H100.", "rev-vdW-DF2 relaxation of a slab in our DFT code, 43 runs (72 to 108 atoms): 25 to 354 s each on 16 vCPUs (AMD EPYC, Intel Xeon).", "rev-vdW-DF2 single point on a slab in our DFT code, with a search for lower electronic states, 12 runs (72 to 108 atoms): 14 to 341 s each on 16 vCPUs (AMD EPYC).", "r²SCAN+rVV10 single point on a slab in our DFT code, with a search for lower electronic states, 11 runs (72 to 108 atoms): 85 to 223 s each on 16 vCPUs (AMD EPYC).", "optB88-vdW single point on a slab in our DFT code, with a search for lower electronic states, 11 runs (72 to 108 atoms): 27 to 64 s each on 16 vCPUs (AMD EPYC).", "RPBE single point on a slab in our DFT code, with a search for lower electronic states, 11 runs (72 to 108 atoms): 19 to 55 s each on 16 vCPUs (AMD EPYC).", "rev-vdW-DF2 force constants of an adsorbate by finite differences in our DFT code, 10 runs (74 to 108 atoms): 118 to 218 s each on 16 vCPUs (AMD EPYC)."]}